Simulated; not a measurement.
{"formula": "LiScI4", "space_group": "C2/m", "property": "spin–orbit splittings at the band edges", "method": {"name": "r²SCAN with spin–orbit coupling", "program": "dft", "known_error": "In our tests on 11 semiconductors with no atom heavier than tellurium, r²SCAN's split-off energies were typically 5% under the measured ones (in Carrier and Wei, arXiv:cond-mat/0403409), while its gaps are usually too narrow, and its spin splittings have had only one test against measurement (Sakano et al., arXiv:1205.3005)."}, "notes": ["The bands, and so the gap, were made self-consistent with spin–orbit coupling, with no atom moved.", "The crystal has an inversion, which with time reversal keeps every level twofold, so no band's spins are split.", "The remaining notes are on the crystal's structure and ground state.", "The gap of a halide in r²SCAN+rVV10 is typically 25 to 35% too narrow, by our tests.", "With spin–orbit coupling a gap in r²SCAN+rVV10 is usually too narrow, so it needn't be nearer the real one than the gap without."], "values": {"r²SCAN_gap_without_the_coupling_eV": 1.82, "r²SCAN_gap_with_the_coupling_eV": 1.52, "valence_top_at": "Γ", "conduction_bottom_at": "Γ", "valence_spin_splitting_meV": 0, "valence_spin_splitting_coefficient_α_eV_Å": 0, "conduction_spin_splitting_meV": 0, "conduction_spin_splitting_coefficient_α_eV_Å": 0}, "structure": {"cell": {"a": 15.391, "b": 4.155, "c": 7.219, "beta": 117.82}, "sites": [["Li", "2a", 0, 0, 0], ["Sc", "2d", 0, 0.5, 0.5], ["I", "4i", 0.1257, 0, 0.784], ["I", "4i", 0.3813, 0, 0.7043]], "relaxed_in": "r²SCAN+rVV10", "starting_structure": "a calculated one from the Alexandria database"}, "ground_state": {"method": "r²SCAN+rVV10", "program": "dft", "energy_above_hull_meV_per_atom": 11, "magnetic_order": "none"}, "notes_on_the_results": {"notes": ["Without the coupling, neither edge is a threefold level that lies clear of the other bands, so no split-off energy is given."]}, "run_times": {"this_property": ["r²SCAN single point, 2 runs (6 atoms): 6 s (48 k-points) and 13 s (200 k-points) on 4 vCPUs (Intel Xeon).", "r²SCAN single point with band energies, 4 runs (6 atoms, 48 k-points): from 5 s (bands at 22 k-points) to 9 s (bands at 92 k-points) on 4 vCPUs (Intel Xeon), summing to 26 s.", "r²SCAN+SOC single point with band energies (6 atoms, 48 k-points, with a search for the band edges over many further k-points): 11 s on 16 vCPUs (Intel Xeon).", "Together these used 5.9 vCPU-minutes."]}}